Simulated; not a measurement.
{"formula": "Ba2LaNbO6", "space_group": "C2/m", "property": "Raman spectrum", "method": {"name": "harmonic modes at Γ, from force constants, Born charges and Raman tensors by perturbation theory in r²SCAN, with Placzek's formula for a powder's areas at 532 nm and 300 K, off resonance", "program": "The DFT code, with our own scripts for the modes, their symmetries and their areas", "known_error": "In our tests on 40 insulators, half of 110 measured Raman lines were met within 1.4%, and nine in ten within 7%; the line of largest area was the one that is measured strongest in 8 of 10 crystals (whose spectra we took from memory), and no efficiency was set against a measured one."}, "notes": ["Strongest means of largest area. Widths aren't calculated, and a narrow line may stand taller.", "Only a few kinds of bond are examined in naming a mode's motion, so it may also stretch others.", "Wavevectors q are in the reciprocal axes of the conventional cell.", "The remaining notes are on the crystal's structure and ground state.", "In a wide-gap oxide of Ti, V, Nb, Ta, Mo or W, the gap in r²SCAN is typically 0 to 15% below the measured edge of absorption, by our tests."], "caution": "Some of these results are doubtful; see the notes after them.", "structure": {"cell": {"a": 10.529, "b": 6.092, "c": 6.171, "beta": 125.13}, "sites": [["Ba", "4i", 0.2478, 0, 0.7407], ["La", "2a", 0, 0, 0], ["Nb", "2d", 0, 0.5, 0.5], ["O", "4i", 0.2738, 0, 0.2012], ["O", "8j", 0.0402, 0.2687, 0.3152]], "relaxed_in": "r²SCAN", "starting_structure": "a measured one from the Crystallography Open Database"}, "values": {"lines_allowed_by_symmetry": 12, "strongest_line_cm-1": 106, "strongest_line_percent_of_area": 20, "strongest_line_efficiency_1e-9_per_cm_per_sr": 120, "total_efficiency_1e-9_per_cm_per_sr": 610, "lines": [{"frequency_cm-1": 64, "symmetry": "Bg", "area_percent_of_strongest": 40, "kinetic_energy_and_motion": "O 64%, Ba 36%; turns NbO₆ groups"}, {"frequency_cm-1": 65, "symmetry": "Bg", "area_percent_of_strongest": 97, "kinetic_energy_and_motion": "O 100%; turns NbO₆ groups"}, {"frequency_cm-1": 98, "symmetry": "Ag", "area_percent_of_strongest": 29, "kinetic_energy_and_motion": "Ba 99%"}, {"frequency_cm-1": 106, "symmetry": "Bg", "area_percent_of_strongest": 100, "kinetic_energy_and_motion": "Ba 63%, O 37%"}, {"frequency_cm-1": 109, "symmetry": "Ag", "area_percent_of_strongest": 42, "kinetic_energy_and_motion": "Ba 98%"}, {"frequency_cm-1": 204, "symmetry": "Ag", "area_percent_of_strongest": 20, "kinetic_energy_and_motion": "O 98%; turns NbO₆ groups"}, {"frequency_cm-1": 356, "symmetry": "Bg", "area_percent_of_strongest": 30, "kinetic_energy_and_motion": "O 99%; bends NbO₆ groups"}, {"frequency_cm-1": 360, "symmetry": "Ag", "area_percent_of_strongest": 27, "kinetic_energy_and_motion": "O 99%; bends NbO₆ groups"}, {"frequency_cm-1": 379, "symmetry": "Ag", "area_percent_of_strongest": 50, "kinetic_energy_and_motion": "O 100%; bends NbO₆ groups"}, {"frequency_cm-1": 489, "symmetry": "Ag", "area_percent_of_strongest": 23, "kinetic_energy_and_motion": "O 100%; stretches Nb–O antisymmetrically"}, {"frequency_cm-1": 493, "symmetry": "Bg", "area_percent_of_strongest": 11, "kinetic_energy_and_motion": "O 100%; stretches Nb–O antisymmetrically"}, {"frequency_cm-1": 763, "symmetry": "Ag", "area_percent_of_strongest": 42, "kinetic_energy_and_motion": "O 100%; stretches Nb–O symmetrically"}], "optical_modes_by_where_symmetry_allows_them": {"Raman": "7Ag + 5Bg", "infrared": "6Au + 9Bu"}, "mean_electronic_permittivity": 4.49}, "ground_state": {"method": "r²SCAN", "program": "dft", "energy_above_hull_meV_per_atom": 0, "magnetic_order": "none"}, "notes_on_the_results": {"notes": ["The line at 65 cm⁻¹ is 97% as strong as the strongest, so a small error could make them change places.", "In the vibration at 106 cm⁻¹, with the largest move of an atom taken as 0.1 Å, the first-order changes of length include −0.02 to +0.02 Å for La–O (2.39 Å long) and −0.13 to +0.13 Å for Ba–O (2.69 to 3.09 Å long, and changing most at 2.78).", "For the three strongest lines, the sites with at least 15% of the kinetic energy are: Ba (63%) and O2 (23%) in the Bg line at 106 cm⁻¹; O2 (92%) in the Bg line at 65 cm⁻¹; O1 (55%) and O2 (45%) in the Ag line at 379 cm⁻¹. An element's sites are numbered in the structure's order.", "Its harmonic spectrum, by frozen waves, has a mode of 15i cm⁻¹ at the zone-boundary point q = (1, 0, 0), so the crystal may distort at 0 K, and all of this is for the undistorted structure."]}, "run_times": {"this_property": ["r²SCAN DFPT Γ-point phonons, permittivity and Born charges with their ground state (10 atoms, 60 k-points, further k-points of its own for the field's response): 18 s on 16 vCPUs (AMD EPYC).", "r²SCAN DFPT Raman tensors and χ⁽²⁾ with their ground state (10 atoms, 3×3×3 k-mesh, 4×4×4 k-mesh for the density and further k-points of its own for the field's response): 36 s on 16 vCPUs (Intel Xeon).", "Together these used 14 vCPU-minutes."]}}